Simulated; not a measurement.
{"formula": "Tl2Sc2SnSe6", "space_group": "C2/m", "property": "Mössbauer parameters", "of": {"nucleus": "119Sn"}, "method": {"name": "r²SCAN+rVV10", "program": "dft", "known_error": "In our tests its isomer shifts missed 27 measured ones by 0.12 mm/s on average, and its splittings were typically a quarter off, and too large for tin(II)."}, "notes": ["The parameters are for atoms at rest. Velocities are for the γ ray of 23.87 keV. The splitting has the sign of eQVzz, for the excited level's tabulated quadrupole moment Q of −132 mb (Stone, IAEA, INDC(NDS)-0833, 2021).", "The isomer shift is against CaSnO₃ or SnO₂, from the density at the nucleus by a straight line that is fitted to the measured shifts of 27 sites. How well it ranks similar crystals hasn't been tested.", "Spin–orbit coupling is left out, which can move the gradients at and beside Tl and Sn. In our tests it moved some heavy elements' by next to nothing, and Bi's in Bi₂Se₃ by over half."], "caution": "The crystal's structure or ground state is in some doubt; see the notes after the results.", "values": {"sites": {"Sn": {"isomer_shift_mm_per_s": 1.38, "quadrupole_splitting_mm_per_s": 0.25, "Vzz_1e21_V_per_m2": -2.92, "asymmetry": 0.5, "Vzz_axis": "at 21° to its shortest bond (to Se)"}}}, "structure": {"cell": {"a": 6.732, "b": 11.724, "c": 8.087, "beta": 106.59}, "sites": [["Tl", "4g", 0, 0.168, 0], ["Sc", "4h", 0, 0.3302, 0.5], ["Sn", "2c", 0, 0, 0.5], ["Se", "4i", 0.265, 0, 0.3048], ["Se", "8j", 0.2365, 0.1645, 0.6978]], "relaxed_in": "r²SCAN+rVV10", "starting_structure": "a calculated one from the Alexandria database"}, "ground_state": {"method": "r²SCAN+rVV10", "program": "dft", "energy_above_hull_meV_per_atom": 33, "magnetic_order": "none"}, "notes_on_the_results": {"notes": ["By Löwdin's projections, Sn's valence shell holds 1.24 s and 2.05 p electrons, of which the p orbital along the axis of Vzz holds 0.69 electrons, and the two across it 0.68 each on average. These counts move charge from anions to cations, so they compare only between sites with like neighbours, and to about 0.03 electron. In our tests an imbalance of under 0.2 electron followed the gradient poorly. In a few test crystals an s electron was worth about +3.6 mm/s of shift, and a p electron −0.4.", "The remaining notes are on the crystal's structure and ground state.", "In r²SCAN+rVV10, a gap as narrow as this crystal's is often half the real one, or less."]}, "run_times": {"this_property": ["r²SCAN+rVV10 single point with electric field gradients (11 atoms, 180 k-points): 7 s on 16 vCPUs (AMD EPYC).", "r²SCAN+rVV10 single point (11 atoms, 180 k-points): 19 s on 16 vCPUs (Intel Xeon).", "Together these used 6.9 vCPU-minutes."]}}